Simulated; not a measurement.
{"formula": "LiLa4Mn3O12", "space_group": "P-1", "property": "band gap", "method": {"name": "HSE06, without phonons or spin–orbit coupling", "program": "dft", "known_error": "In our tests HSE06 and r²SCAN disagreed on which magnets are half-metals, as on Co₂MnSi and Co₂FeSi, and we have no test of one spin's gap against measurement."}, "notes": ["HSE06 exaggerates a metal's splitting of the spins, and can make a half-metal of one that really has no such gap, or no moments.", "The calculation keeps the crystal's symmetry, so it could miss a gap that needs orbitals or charges to order, or atoms to pair.", "The remaining notes are on the crystal's structure and ground state.", "r²SCAN+U can choose the wrong magnetic order, or give one to a crystal that really has none."], "caution": "The crystal's structure or ground state is in some doubt; see the notes after the results.", "values": {"band_gap_eV": 0.0, "gap_of_one_spin_eV": 4.12, "sizes_of_the_largest_moments_within_atomic_spheres_μB": {"Mn": 3.13}}, "structure": {"cell": {"a": 5.488, "b": 5.44, "c": 7.748, "alpha": 89.78, "beta": 90.24, "gamma": 90.02}, "sites": [["Li", "1a", 0, 0, 0], ["La", "2i", 0.0085, 0.481, 0.2364], ["La", "2i", 0.5007, 0.9873, 0.2376], ["Mn", "1b", 0, 0, 0.5], ["Mn", "1e", 0.5, 0.5, 0], ["Mn", "1h", 0.5, 0.5, 0.5], ["O", "2i", 0.0629, 0.9883, 0.7362], ["O", "2i", 0.2332, 0.7279, 0.4599], ["O", "2i", 0.2467, 0.7256, 0.0307], ["O", "2i", 0.2725, 0.2317, 0.4644], ["O", "2i", 0.276, 0.2434, 0.0279], ["O", "2i", 0.4359, 0.4997, 0.7511]], "relaxed_in": "r²SCAN+U (U = 1.7 eV on Mn)", "starting_structure": "a guess, made by putting other elements into another crystal's structure, and relaxing or resizing it with learned potentials"}, "ground_state": {"method": "r²SCAN+U", "program": "dft", "energy_above_hull_meV_per_atom": 0, "band_gap_eV": 0.0, "magnetic_order": "ferromagnetic"}, "notes_on_the_results": {"notes": ["It is a half-metal in HSE06: the minority spin has a gap of 4.12 eV, with the Fermi level about 1.8 eV above the gap's lower edge.", "In r²SCAN+U it is a half-metal too.", "The remaining notes are on the crystal's structure and ground state.", "The crystal comes out as a metal with its U, which suits insulators: a U favours moments, and an order of charges or orbitals that would open a gap can be missed."]}, "run_times": {"this_property": ["HSE06 single point with band energies, 2 runs (20 atoms, 64 k-points, bands at 4 k-points, spin-polarised): 2.3 to 3.1 min each on 16 vCPUs (Intel Xeon).", "PBEsol+U single point, 6 runs (20 atoms, 12 k-points, spin-polarised): 12 to 21 s each on 4 vCPUs (Intel Xeon), summing to 89 s.", "PBEsol+U search for the lowest filling of the orbitals (20 atoms, 12 k-points, spin-polarised, light settings): 2.3 min on 4 vCPUs (Intel Xeon).", "Together these used 1.7 vCPU-hours."]}}